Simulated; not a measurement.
{"formula": "Sc3Ag4", "space_group": "I4/mmm", "property": "surface energy and work function", "of": {"face": "(1 1 0)", "termination": "Sc3Ag4, with Sc3Ag4 at 2.50 Å beneath it as cut"}, "method": {"name": "r²SCAN on a slab", "program": "dft", "known_error": "In our r²SCAN tests on four faces of Fe and Ni, work functions were 0.25 to 1.0 eV too low, and Fe's mean surface energy matched measurement; other magnets' are untested."}, "notes": ["The slab was started in the crystal's magnetic order, and no other was tried at the face.", "The surface stress is rough: in our test on one face of a metal, it went from 0.8 to 1.9 N/m with the mesh and the thickness.", "The moments are sizes, for each element's outermost atoms, however deep those lie. Each is within a sphere whose radius is about 0.4 of its atom's shortest bond, so a change in that bond at the face changes the value by that alone.", "The cut breaks 14.7 Sc–Ag (2.89 to 2.91 Å), 14.7 Sc–Sc (3.22 to 3.53 Å) and 7.3 Ag–Ag (2.92 Å) bonds per nm², for the two new faces together.", "The slab is bare and stoichiometric. A learned potential (PET-OMat) chose its cut and starting positions, from which r²SCAN relaxed it. A reconstruction may have been missed, and no other thickness was tried.", "The remaining notes are on the crystal's structure and ground state.", "r²SCAN can give a metal moments that are too large, or that the real one lacks, and can choose the wrong order."], "structure": {"cell": {"a": 3.534, "c": 21.85}, "sites": [["Sc", "2a", 0, 0, 0], ["Sc", "4e", 0, 0, 0.2965], ["Ag", "4e", 0, 0, 0.1373], ["Ag", "4e", 0, 0, 0.4322]], "relaxed_in": "r²SCAN", "starting_structure": "a calculated one from the Alexandria database", "slab": {"atoms": 70, "thickness_A": 12.5, "surface_cell": {"a": 5.0, "b": 21.85, "gamma": 90.0}}}, "values": {"surface_energy_J_per_m2": 1.21, "work_function_eV": 3.93, "tensile_surface_stress_averaged_over_directions_N_per_m": 1.0, "outer_atoms_move_out_from_slab_middle_A": {"Ag": -0.05, "Sc": -0.04}, "moment_within_spheres_of_topmost_atoms_μB": {"Sc": 0.13}, "their_moment_within_spheres_in_the_crystal_μB": {"Sc": {"least": 0, "greatest": 0.35}}}, "ground_state": {"method": "r²SCAN", "program": "dft", "energy_above_hull_meV_per_atom": 28, "magnetic_order": "antiferromagnetic"}, "run_times": {"this_property": ["The learned potential PET-OMat, first guess at the structure, which DFT may not use (14 atoms): 13 s on 4 vCPUs (Intel Xeon).", "The learned potential PET-OMat, screening and relaxations of candidate slabs, 3 runs (at most 96 atoms): from 25 s (1 face) to 2.0 min (12 faces) on 16 vCPUs (AMD EPYC), summing to 3.2 min.", "r²SCAN relaxation in a fixed cell, 4 runs (spin-polarised, cell with vacuum): from 39 s (14 atoms, 121 k-points, 4 steps) to 11 min (42 atoms, 22 k-points, 4 steps) on 16 vCPUs (Intel Xeon), summing to 24 min.", "r²SCAN single point, 7 runs (spin-polarised): from 70 s (14 atoms, 768 k-points) to 11 min (42 atoms, 48 k-points, cell with vacuum) on 16 vCPUs (Intel Xeon), summing to 33 min.", "Together these used 16 vCPU-hours.", "These runs were for 4 cuts of its faces together."]}}